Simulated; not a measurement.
{"formula": "YGe", "space_group": "Cmcm", "property": "phonon spectrum", "method": {"name": "harmonic phonons by finite displacements in r²SCAN", "program": "The DFT code for the forces and phonopy 4.13 for the interpolation, with our own scripts for the force constants and sums", "known_error": "In our tests on crystals that r²SCAN makes metals without moments, the entropy at 298 K was typically 2% from the measured one and at worst 13% too low (13 crystals), the highest optical frequency at Γ, without any longitudinal shift, typically 4% and at worst 14% (14), and the zone's boundary wasn't tested."}, "notes": ["The force constants are from frozen waves at 8 distinct wavevectors, on a superlattice that is at least 8 Å across.", "The electrons are smeared by 0.15 eV, which weakens any anomaly that comes from the Fermi surface.", "On a superlattice under 10 Å across the displacements may be off by 5% or more, since it has few of the long waves on which they rest.", "The sums over the modes are given whether or not the crystal survives to each temperature, and leave out anharmonicity, thermal expansion and the electrons' part.", "The k-points can move a metal's low modes far: in our tests a denser mesh raised one by half in one metal, and made a large imaginary one real in another.", "An instability that the Fermi surface causes between the calculated wavevectors could be missed, as could a weak one to a uniform strain.", "The Debye temperature is that of a Debye spectrum with the same mean frequency, and can lie far from the usual one, which rests on the sound waves.", "The dispersion's lines are in the reciprocal axes of the conventional cell, and run from Γ up to the wave that doubles the primitive cell. A point with * is interpolated, which is least sure for the lowest branches, and can make a real mode imaginary. On a superlattice under 10 Å across, a low mode with * can be off by half or more, as one was in our test of HfVGe.", "Wavevectors q are in the reciprocal axes of the conventional cell."], "values": {"has_imaginary_modes": false, "highest_frequency_cm-1": 215, "optical_frequencies_at_gamma_cm-1": [111, 131, 144, 163, 178, 194, 204, 208, 208], "frequencies_at_zone_boundary_cm-1": {"q = (1, 0, 0)": [63, 77, 93, 105, 129, 145, 158, 175, 187, 194, 198, 215], "q = (0, 0, 1/2)": [82, 82, 143, 143, 146, 146, 159, 159, 167, 167, 189, 189], "q = (1/2, 1/2, 1/2)": [95, 95, 113, 113, 121, 121, 159, 159, 193, 193, 206, 206], "q = (1/2, 1/2, 0)": [99, 121, 135, 137, 142, 152, 162, 168, 172, 172, 191, 191], "q = (1, 0, 1/2)": [116, 116, 128, 128, 146, 146, 166, 166, 172, 172, 188, 188]}, "dispersion_cm-1": {"(ζ, 0, 0)": {"ζ = 0": [0, 0, 0, 111, 131, 144, 163, 178, 194, 204, 208, 208], "ζ = 1/4*": [54, 70, 92, 124, 139, 142, 163, 170, 186, 197, 202, 203], "ζ = 1/2*": [93, 130, 132, 135, 143, 151, 159, 171, 171, 177, 185, 193], "ζ = 3/4*": [96, 103, 109, 123, 124, 152, 163, 172, 178, 188, 189, 206], "ζ = 1": [63, 77, 93, 105, 129, 145, 158, 175, 187, 194, 198, 215]}, "(0, ζ, 0)": {"ζ = 0": [0, 0, 0, 111, 131, 144, 163, 178, 194, 204, 208, 208], "ζ = 1/4*": [18, 25, 42, 110, 129, 141, 165, 179, 195, 201, 205, 210], "ζ = 1/2*": [37, 48, 82, 106, 121, 137, 169, 182, 195, 196, 198, 213], "ζ = 3/4*": [54, 67, 99, 111, 117, 134, 169, 180, 186, 195, 198, 214], "ζ = 1": [63, 77, 93, 105, 129, 145, 158, 175, 187, 194, 198, 215]}, "(0, 0, ζ)": {"ζ = 0": [0, 0, 0, 111, 131, 144, 163, 178, 194, 204, 208, 208], "ζ = 1/8*": [33, 40, 51, 116, 130, 138, 164, 173, 197, 200, 201, 205], "ζ = 1/4*": [58, 79, 97, 120, 129, 130, 162, 166, 186, 188, 198, 201], "ζ = 3/8*": [72, 97, 114, 135, 138, 146, 154, 165, 168, 182, 184, 198], "ζ = 1/2": [82, 82, 143, 143, 146, 146, 159, 159, 167, 167, 189, 189]}}, "density_of_states": {"bin_width_cm-1": 20, "percent_of_modes": [0, 0, 1, 3, 8, 13, 18, 12, 17, 20, 7]}, "mean_frequency_cm-1": 148, "mean_frequency_by_element_cm-1": {"Y": 147, "Ge": 149}, "debye_temperature_of_the_mean_frequency_K": 284, "widest_gap_cm-1": 0, "zero_point_energy_meV_per_atom": 27.5, "vibrational_free_energy_meV_per_atom": {"50 K": 27, "100 K": 23, "200 K": 4, "298 K": -28, "600 K": -167, "1000 K": -411}, "vibrational_entropy_J_per_K_mol_atoms": {"50 K": 2.9, "100 K": 11.6, "200 K": 25.7, "298 K": 35.0, "600 K": 52.0, "1000 K": 64.7}, "isochoric_heat_capacity_J_per_K_mol_atoms": {"50 K": 7.5, "100 K": 17.2, "200 K": 22.6, "298 K": 23.8, "600 K": 24.7, "1000 K": 24.8}, "isochoric_specific_heat_at_298_K_J_per_g_K": 0.295, "mean_on_site_force_constant_N_per_m": {"Y": 121, "Ge": 102}, "rms_displacement_along_one_axis_at_298_K_Å": {"Y": 0.074, "Ge": 0.081}, "rms_displacement_along_one_axis_at_0_K_Å": {"Y": 0.038, "Ge": 0.042}, "rms_displacement_by_axis_at_298_K_Å": {"Y": {"a": 0.073, "b": 0.073, "c": 0.076}, "Ge": {"a": 0.076, "b": 0.086, "c": 0.081}}}, "structure": {"cell": {"a": 4.286, "b": 10.728, "c": 3.955}, "sites": [["Y", "4c", 0, 0.1384, 0.25], ["Ge", "4c", 0, 0.4152, 0.25]], "relaxed_in": "r²SCAN", "starting_structure": "a calculated one from the Materials Project"}, "ground_state": {"method": "r²SCAN", "program": "dft", "energy_above_hull_meV_per_atom": 0, "magnetic_order": "none"}, "notes_on_the_results": {"notes": ["The zone's boundary is listed only where a wave doubles the cell. The softest mode there has 56% of its kinetic energy on Ge and 44% on Y, and moves the atoms mostly along c. Ge moves furthest.", "The spectrum has no gap wider than 6 cm⁻¹."]}, "run_times": {"this_property": ["r²SCAN single point, 28 runs: from 11 s (4 atoms, 1,680 k-points) to 2.3 min (16 atoms, 420 k-points) on 16 vCPUs, summing to 20 min.", "phonopy, phonon spectrum and thermal properties from given force constants (4 atoms): 1 s on 4 vCPUs (AMD EPYC).", "phonopy, phonon density of states from given force constants (4 atoms): 1 s on 4 vCPUs (AMD EPYC).", "phonopy, phonon dispersion from given force constants (4 atoms): 1 s on 4 vCPUs (AMD EPYC).", "Together these used 5.3 vCPU-hours."]}}